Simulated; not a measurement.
{"formula": "Pt6Zn5Si", "space_group": "Immm", "property": "relaxed structure and formation energy", "method": {"name": "r²SCAN", "program": "our DFT code", "known_error": "On alloys and other crystals with few anions or none in our tests, it missed measured formation enthalpies by 0.05 eV per atom and volumes by 1.5% on average. Its competing phases and elements may have used any of our builds. Put on one zero, their energies agreed within 0.13 meV per atom in nine of ten, but about one magnetic run in fifty ended in another state."}, "notes": ["A learned potential took the relaxation's first steps, and DFT finished it. No distortion of lower symmetry was looked for, except any that an order of spins or orbitals brings, so the crystal may be unstable against one.", "The values with spin–orbit coupling rest on a further run, with no atom moved. All the others leave it out. In our tests on six compounds, our DFT code and VASP differed by 0.01 eV per atom on average in the coupling's effect on the formation energy.", "The hull is built from a list of measured and predicted phases of these elements, in the same method. Most of those were relaxed by a learned potential and then loosely by DFT, which in a few left the potential's cell as it was.", "In our tests the cohesive energies of 22 transition metals missed by 0.4 eV per atom on average, and a compound carries its elements' errors in proportion.", "The states at the Fermi level are averaged over about 0.1 eV.", "A label such as Pt1 counts that element's sites, in the structure's order.", "The formation energy is relative to fcc Pt, hcp Zn and diamond Si.", "Our list of phases has no other structure of this formula, so none was compared."], "values": {"formation_energy_eV_per_atom": -0.624, "energy_above_hull_meV_per_atom": 24, "cohesive_energy_eV_per_atom": 4.47, "band_gap_eV": 0.0, "states_at_fermi_level_per_eV_per_atom": 0.2, "unenhanced_sommerfeld_coefficient_mJ_per_K2_per_mol_of_atoms": 0.46, "density_g_per_cm3": 14.97, "volume_Å3_per_atom": 14.1, "magnetic_order": "none", "formation_energy_with_spin_orbit_eV_per_atom": -0.591, "band_gap_with_spin_orbit_eV": 0.0, "states_at_fermi_level_with_spin_orbit_per_eV_per_atom": 0.2, "dimensions_of_bonding": 3, "is_polar": false, "nearest_neighbours_Å": {"Pt–Si": 2.53, "Pt–Zn": 2.6}, "neighbours": {"Pt1": "2 Si at 2.53 Å, 6 Zn (2 at 2.70, 2 at 2.71 and 2 at 2.82 Å) and 4 Pt at 2.81 Å", "Pt2": "1 Si at 2.54 Å, 7 Zn at 2.60 to 2.76 Å and 4 Pt (2 at 2.81 and 2 at 2.91 Å)", "Zn1": "8 Pt (4 at 2.71 and 4 at 2.82 Å) and 4 Zn at 2.74 Å [cuboctahedron]", "Zn2": "8 Pt (2 at 2.71, 2 at 2.72 and 4 at 2.76 Å) and 4 Zn (2 at 2.74 and 2 at 2.77 Å) [cuboctahedron]", "Zn3": "8 Pt (2 at 2.60, 4 at 2.61 and 2 at 2.70 Å), 2 Zn at 2.77 Å and 2 Si at 3.00 Å [distorted cuboctahedron]", "Si": "8 Pt (4 at 2.53 and 4 at 2.54 Å) and 4 Zn at 3.00 Å [distorted cuboctahedron]"}, "lowest_mixture_of_other_formulas": [{"formula": "PtZn", "space_group": "P4/mmm", "share_of_atoms": 0.778, "formation_energy_eV_per_atom": -0.632, "structure_is_from": "the Materials Project"}, {"formula": "Pt4ZnSi3", "space_group": "Pm", "share_of_atoms": 0.222, "formation_energy_eV_per_atom": -0.703, "structure_is_by_analogy": true}], "energy_above_that_mixture_meV_per_atom": 24}, "structure": {"cell": {"a": 4.034, "b": 7.018, "c": 11.955}, "sites": [["Pt", "4g", 0, 0.2818, 0], ["Pt", "8l", 0, 0.2325, 0.3369], ["Zn", "2b", 0, 0.5, 0.5], ["Zn", "4i", 0, 0, 0.1549], ["Zn", "4j", 0.5, 0, 0.3141], ["Si", "2c", 0.5, 0.5, 0]], "relaxed_in": "r²SCAN", "before_relaxation": {"source": "a calculated one from the Alexandria database", "space_group": "Immm", "cell": {"a": 4.048, "b": 7.088, "c": 12.156}, "sites": [["Pt", "4g", 0, 0.2821, 0], ["Pt", "8l", 0, 0.2336, 0.3372], ["Zn", "2b", 0, 0.5, 0.5], ["Zn", "4i", 0, 0, 0.1555], ["Zn", "4j", 0.5, 0, 0.3142], ["Si", "2c", 0.5, 0.5, 0]]}}, "notes_on_the_results": {"notes": ["The relaxed crystal is itself among the listed phases, one from Alexandria.", "No lower state came from starting with parallel spins."]}, "run_times": {"relaxation_and_ground_state": ["The learned potential PET-MAD, first guess at the structure, which DFT may not use (12 atoms): 19 s on 4 vCPUs (AMD EPYC).", "Our DFT code, r²SCAN single point, 4 runs (12 atoms): from 12 s (48 k-points, spin-polarised) to 19 s (225 k-points, spin-polarised, light settings) on 4 vCPUs (AMD EPYC), summing to 61 s.", "Our DFT code, r²SCAN single point (12 atoms, 540 k-points): 11 s on 16 vCPUs (AMD EPYC).", "Our DFT code, r²SCAN relaxation, 2 runs (12 atoms): 11 s (243 k-points, 5 steps) and 19 s (540 k-points, 4 steps) on 16 vCPUs (AMD EPYC).", "Our DFT code, r²SCAN single point with band energies (12 atoms, 300 k-points, bands at 233 k-points): 14 s on 16 vCPUs (AMD EPYC).", "Our DFT code, r²SCAN single point with density of states (12 atoms, 135 k-points, 1,080-point k-mesh for the density of states): 13 s on 16 vCPUs (AMD EPYC).", "Our DFT code, r²SCAN+SOC single point with density of states (12 atoms, 135 k-points, 1,080-point k-mesh for the density of states): 36 s on 16 vCPUs (AMD EPYC).", "Together these used 33 vCPU-minutes."]}}